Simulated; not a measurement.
{"formula": "AgBS4O14", "space_group": "P2_1/c", "property": "relaxed structure and formation energy", "method": {"name": "r²SCAN", "program": "dft", "known_error": "On oxides and halides in our tests, it missed measured formation enthalpies by 0.07 eV per atom and volumes by 1% on average. Its competing phases and elements may have used any of our builds. Put on one zero, their energies agreed within 0.13 meV per atom in nine of ten, but about one magnetic run in fifty ended in another state."}, "notes": ["The hull is built from a list of measured and predicted phases of these elements, in the same method. Most of those were relaxed by a learned potential and then loosely by DFT, which in a few left the potential's cell as it was.", "In our tests the cohesive energies of 22 transition metals missed by 0.4 eV per atom on average, and a compound carries its elements' errors in proportion.", "A label such as S1 counts that element's sites, in the structure's order.", "Our list of phases has no other structure of this formula, so none was compared.", "r²SCAN puts Cu's and Ag's filled d levels too high, so such a compound's gap is typically 0.8 to 1.5 eV too narrow, and can close."], "structure": {"cell": {"a": 10.995, "b": 8.699, "c": 12.891, "beta": 109.35}, "sites": [["Ag", "4e", 0.2055, 0.2325, 0.0765], ["B", "4e", 0.2605, 0.7232, 0.3334], ["S", "4e", 0.0843, 0.6184, 0.677], ["S", "4e", 0.118, 0.5989, 0.9057], ["S", "4e", 0.305, 0.0789, 0.8548], ["S", "4e", 0.4467, 0.6211, 0.265], ["O", "4e", 0.0416, 0.1498, 0.8957], ["O", "4e", 0.0374, 0.7243, 0.9115], ["O", "4e", 0.0651, 0.5269, 0.7817], ["O", "4e", 0.1321, 0.0299, 0.4756], ["O", "4e", 0.1478, 0.7309, 0.23], ["O", "4e", 0.1711, 0.527, 0.6421], ["O", "4e", 0.2233, 0.1307, 0.7502], ["O", "4e", 0.252, 0.6552, 0.9088], ["O", "4e", 0.2567, 0.5742, 0.3857], ["O", "4e", 0.3392, 0.1781, 0.9474], ["O", "4e", 0.3704, 0.5846, 0.1557], ["O", "4e", 0.3835, 0.7462, 0.3148], ["O", "4e", 0.4202, 0.1552, 0.2076], ["O", "4e", 0.4433, 0.0259, 0.8446]], "relaxed_in": "r²SCAN", "before_relaxation": {"source": "a guess, made by putting other elements into another crystal's structure, and relaxing or resizing it with learned potentials", "space_group": "P2_1/c", "cell": {"a": 11.287, "b": 8.805, "c": 13.121, "beta": 110.02}, "sites": [["Ag", "4e", 0.2014, 0.232, 0.074], ["B", "4e", 0.2597, 0.7238, 0.3302], ["S", "4e", 0.0852, 0.6148, 0.6777], ["S", "4e", 0.1228, 0.5993, 0.905], ["S", "4e", 0.3037, 0.0763, 0.8509], ["S", "4e", 0.4486, 0.6236, 0.2709], ["O", "4e", 0.038, 0.147, 0.895], ["O", "4e", 0.0428, 0.7201, 0.9133], ["O", "4e", 0.0665, 0.5291, 0.7821], ["O", "4e", 0.1407, 0.0298, 0.4731], ["O", "4e", 0.1499, 0.736, 0.2273], ["O", "4e", 0.1673, 0.5192, 0.6445], ["O", "4e", 0.2285, 0.1285, 0.7459], ["O", "4e", 0.2519, 0.6578, 0.9061], ["O", "4e", 0.2535, 0.5748, 0.3784], ["O", "4e", 0.3327, 0.174, 0.9422], ["O", "4e", 0.3797, 0.5876, 0.1613], ["O", "4e", 0.3815, 0.7461, 0.3156], ["O", "4e", 0.421, 0.1584, 0.1949], ["O", "4e", 0.4413, 0.0231, 0.8473]]}}, "values": {"formation_energy_eV_per_atom": -1.329, "energy_above_hull_meV_per_atom": 0, "cohesive_energy_eV_per_atom": 4.36, "band_gap_eV": 4.4, "gap_is_direct": true, "least_direct_gap_eV": 4.4, "density_g_per_cm3": 2.69, "volume_Å3_per_atom": 14.54, "magnetic_order": "none", "dimensions_of_bonding": 3, "is_polar": false, "nearest_neighbours_Å": {"S–O": 1.41, "B–O": 1.46, "Ag–O": 2.43}, "neighbours": {"Ag": "7 O at 2.43 to 2.75 Å", "B": "4 O (2 at 1.46, 1 at 1.47 and 1 at 1.49 Å)", "S1, S2, S3 and S4": "4 O at 1.41 to 1.65 Å", "O1, O2, O6, O7, O10 and O13": "1 S at 1.42 Å and 1 Ag at 2.48 to 2.75 Å (S–O–Ag 127 to 155°)", "O3 and O14": "2 S at 1.63 to 1.65 Å (119 to 121° apart)", "O4": "1 S at 1.41 Å and 1 Ag at 2.43 Å (S–O–Ag 164°)", "O5, O8, O9 and O12": "1 B at 1.46 to 1.49 Å and 1 S at 1.53 to 1.54 Å (B–O–S 119 to 126°)", "O11": "1 S at 1.42 Å"}, "lowest_mixture_of_other_formulas": [{"formula": "AgBS2O8", "space_group": "P4/ncc", "share_of_atoms": 0.6, "formation_energy_eV_per_atom": -1.45, "structure_is_from": "OQMD"}, {"formula": "SO3", "space_group": "P2_1/c", "share_of_atoms": 0.4, "formation_energy_eV_per_atom": -1.117, "structure_is_from": "the Materials Project"}], "energy_above_that_mixture_meV_per_atom": -12}, "notes_on_the_results": {"notes": ["DFT reaches this structure both by itself and after a learned potential has taken the relaxation's first steps. No distortion of lower symmetry was looked for, except any that an order of spins or orbitals brings, so the crystal may be unstable against one.", "Through its 7 O, Ag shares corners with 7 S. Through its 4 O, B shares corners with 4 S. Through their 4 O, S1 to S3 each share corners with 2 Ag, 1 B and 1 S (S–O–S 119 to 121°). Through its 4 O, S4 shares corners with 1 Ag, 1 B and 1 S (S–O–S 119°).", "The formation energy is relative to fcc Ag, α-rhombohedral B, orthorhombic S₈ and O₂ molecules.", "The relaxed crystal is itself among the listed phases, one built by analogy with a form of NaBS₄O₁₄.", "No moments survive from a start with parallel spins.", "The band gap is direct, at Γ. The valence bands are as high at the zone-boundary point k = (0.5, 0, 0), to within 0.01 eV. Here k is in the reciprocal axes of the conventional cell."]}, "run_times": {"relaxation_and_ground_state": ["The learned potential PET-MAD, first guess at the structure, which DFT may not use (80 atoms): 38 s on 4 vCPUs (AMD EPYC).", "r²SCAN single point, 3 runs (80 atoms): from 27 s (36 k-points) to 29 s (12 k-points, spin-polarised) on 16 vCPUs, summing to 84 s.", "r²SCAN relaxation, 2 runs (80 atoms): 30 s (9 k-points, 9 steps) and 45 s (12 k-points, 10 steps) on 16 vCPUs (AMD EPYC).", "r²SCAN single point with band energies, 2 runs (80 atoms, 12 k-points): 21 s (bands at 22 k-points) and 51 s (bands at 36 k-points) on 16 vCPUs (AMD EPYC).", "Together these used 64 vCPU-minutes."]}}